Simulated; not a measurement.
{"formula": "HgGaPaO5", "space_group": "C2/c", "property": "spin–orbit splittings at the band edges", "method": {"name": "r²SCAN with spin–orbit coupling", "program": "dft", "known_error": "In our tests on 11 semiconductors with no atom heavier than tellurium, r²SCAN's split-off energies were typically 5% under the measured ones (in Carrier and Wei, arXiv:cond-mat/0403409), while its gaps are usually too narrow, and its spin splittings have had only one test against measurement (Sakano et al., arXiv:1205.3005)."}, "notes": ["The bands, and so the gap, were made self-consistent with spin–orbit coupling, with no atom moved.", "The crystal has an inversion, which with time reversal keeps every level twofold, so no band's spins are split.", "Coordinates of k are in the reciprocal axes of the conventional cell.", "The remaining notes are on the crystal's structure and ground state.", "Few compounds of Pa have been made, so a missing competing phase is likelier than usual.", "Where empty 5f levels set the gap, that in r²SCAN can be far narrower than a hybrid functional's, and we haven't tested it against measurement.", "With spin–orbit coupling a gap in r²SCAN is usually too narrow, so it needn't be nearer the real one than the gap without."], "values": {"r²SCAN_gap_without_the_coupling_eV": 2.64, "r²SCAN_gap_with_the_coupling_eV": 2.54, "valence_top_at": "zone-boundary point k = (0, 1, 0)", "conduction_bottom_at": "Γ", "valence_spin_splitting_meV": 0, "valence_spin_splitting_coefficient_α_eV_Å": 0, "conduction_spin_splitting_meV": 0, "conduction_spin_splitting_coefficient_α_eV_Å": 0}, "structure": {"cell": {"a": 8.191, "b": 8.97, "c": 8.301, "beta": 117.87}, "sites": [["Hg", "4e", 0, 0.0688, 0.25], ["Ga", "4e", 0, 0.4099, 0.25], ["Pa", "4c", 0.25, 0.25, 0], ["O", "4e", 0, 0.8373, 0.25], ["O", "8f", 0.0844, 0.2679, 0.1446], ["O", "8f", 0.183, 0.4703, 0.9125]], "relaxed_in": "r²SCAN", "starting_structure": "a calculated one from the Alexandria database"}, "ground_state": {"method": "r²SCAN", "program": "dft", "energy_above_hull_meV_per_atom": 92, "magnetic_order": "none"}, "notes_on_the_results": {"notes": ["Without the coupling, neither edge is a threefold level that lies clear of the other bands, so no split-off energy is given."]}, "run_times": {"this_property": ["r²SCAN+SOC single point with band energies (16 atoms, 36 k-points, with a search for the band edges over many further k-points): 11 s on 16 vCPUs (Intel Xeon)."]}}